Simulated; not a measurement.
{"formula": "CaMgIn", "space_group": "P-62m", "property": "optical response and colour of a metal", "method": {"name": "r²SCAN", "program": "dft", "known_error": "In our tests on 21 metals, its reflectance near 633 nm missed the measured one by 4 percentage points in the median, but by 19 to 28 in copper, TiN and AuAl₂, and in an earlier test by 38 in VN."}, "notes": ["The spectrum is that of independent particles, without local fields or spin–orbit coupling. The free electrons' damping isn't calculated, but taken as 0.1 eV. The transitions between bands are smeared by 0.1 eV, and their lifetimes, which would smooth peaks and dips, are left out.", "A reflectance is a flat surface's at normal incidence, and the colour is that of its mirror reflection in daylight. They and ε are means over polarisations. The film is free-standing and has that mean ε, and the sunlight is AM1.5G. The sphere is far smaller than the wavelength, and a value for a range is a mean over photon energy.", "The lowest plasmon is taken as the first energy at which ε₁ rises through zero with an ε₂ under 2, or under 5 if that zero is sharp. The strongest peak of energy loss can lie far higher. Over 8 eV ε₁ often grazes zero, so the plasmon can be many eV wide, and another zero could have counted. Its energy hasn't been tested against measurement."], "caution": "Some of these results are doubtful; see the notes after them.", "values": {"unscreened_plasma_energy_of_free_electrons_eV": 3.41, "least_unscreened_plasma_energy_over_polarisations_eV": 1.16, "polarisation_of_plasmon_and_onset": "along c", "lowest_plasmon_eV": 11.09, "interband_onset_eV": null, "reflectance_percent": {"450 nm": 60, "550 nm": 63, "633 nm": 67, "650 nm": 68}, "permittivity_at_633_nm": {"ε1": -11, "ε2": 20}, "interband_ε2": {"0.5 eV": 24, "0.75 eV": 9.8, "1 eV": 30, "1.25 eV": 56, "1.5 eV": 43, "2 eV": 19, "3 eV": 10, "5 eV": 3.2}, "plasmonic_quality_−ε1/ε2_at_633_nm": 0.56, "colour_CIELAB": {"L*": 84, "a*": 2, "b*": 2, "C*": 3}, "sunlight_absorbed_by_an_opaque_piece_percent": 34, "daylight_through_a_10_nm_film_percent": 25, "width_of_hyperbolic_range_eV": 0.67, "absorption_of_a_small_sphere_in_water_um2_per_um3": {"400 to 700 nm": 18, "700 to 1350 nm": 3.2}, "mean_interband_ε2_from_800_to_2500_nm": 32}, "structure": {"cell": {"a": 8.494, "c": 3.874}, "sites": [["Ca", "3f", 0.3909, 0, 0], ["Mg", "3g", 0.727, 0, 0.5], ["In", "1a", 0, 0, 0], ["In", "2d", "1/3", "2/3", 0.5]], "relaxed_in": "r²SCAN", "starting_structure": "a calculated one from the Open Quantum Materials Database"}, "ground_state": {"method": "r²SCAN", "program": "dft", "energy_above_hull_meV_per_atom": 0, "magnetic_order": "none"}, "notes_on_the_results": {"notes": ["The free electrons' plasma energy is 3.41 eV (1.2 across c and 5.7 along c). The plasmon is given for light polarised along c, where the crystal conducts best. That polarisation's ε₁ first rises through zero at 1.10 eV, but with an ε₂ of 17 that is too damped to count as a plasmon. The lowest zero that is sharp, or has little loss, is the plasmon at 11.09 eV.", "Up to 8 eV, the mean ε₂ of the transitions between bands has a local peak of 57 at 1.3 eV. For light polarised along c, the ε₂ of the transitions between bands is already over 1 at 0.3 eV, the lowest energy that is looked at, so no onset is given. A clear window, in which it stays under 1 just above the plasmon, is looked for only where the plasmon lies under 5 eV.", "The absorption of a small sphere of it in water has no strong, clear peak between 0.5 and 5 eV, but rises to 154 μm² per μm³ by 5 eV. The sphere's plasmon needs ε₁ near −3.5 and a small ε₂.", "From 0.33 eV to 1.00 eV the crystal is hyperbolic: ε₁ is negative for one polarisation and positive for another, and in both larger in size than ε₂. The loss matters least at 0.76 eV, where ε is 39 + 8.1i across c and −51 + 20i along c. Its lower end is set by the positive ε₁, and just beyond it ε is 22 + 22i across c. Its upper end is set by the negative ε₁, and just beyond it ε is −11 + 12i along c.", "Its free electrons move almost only along one direction. Such a metal often opens a gap by a Peierls distortion, which needs a larger cell or less symmetry than the relaxation allows."]}, "run_times": {"this_property": ["r²SCAN single point with independent-particle optics (9 atoms, 275 k-points, 133 bands, k·p interpolation between the k-points): 88 s on 4 vCPUs (AMD EPYC)."]}}